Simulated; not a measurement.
{"formula": "BeSnAs2", "space_group": "I-42d", "property": "point defect", "of": {"defect": "interstitial H"}, "method": {"name": "r²SCAN supercell at one k-point, searched from several starting structures in PBEsol, corrected for its size, and set against HSE06's band edges", "program": "VASP 6.6.1, with our DFT code for the band edges and the permittivity, and pydefect 0.10.1 for the correction", "known_error": "Hydrogen's levels were 0.07 eV from measured ones on average in eight semiconductors; formation energies were 0.5 eV off for Schottky and Frenkel pairs, nearly all in halides, and a like calculation of neutral oxygen vacancies was 0.8 eV off."}, "notes": ["Charges from +1 to −1 were calculated, in a supercell of 48 atoms whose images lie 10.5 Å apart. There, at one mean-value k-point, away from Γ, VASP relaxed ten defect structures with PBEsol, and then, with r²SCAN, the best at each charge that the defect held. A relaxation stops, often at its first step in the second functional, once it is predicted to gain under 4 meV more in the first or 8 meV in the second, and that gain is counted. One that runs out of steps may have up to 50 meV left. The size correction (after Kumagai and Oba) uses a static permittivity of 13.2 to 13.3 by axis.", "H₂ is taken as no richer than at 1000 K and 1 bar, and all else is at 0 K.", "Only its likeliest places were calculated, so a lower one may have been missed. Only the nearest neighbours are listed, so longer bonds may be left out.", "The remaining notes are on the crystal's structure and ground state.", "With spin–orbit coupling a gap in r²SCAN is usually too narrow, so it needn't be nearer the real one than the gap without."], "values": {"host_band_gap_eV": 1.33, "stable_charges": [1, -1], "transition_levels": [{"charges": "+1/-1", "above_valence_band_eV": 0.83, "below_conduction_band_eV": 0.5}], "formation_energy_with_fermi_level_at_valence_band_top_eV": {"+1": 1.31, "0": 2.5, "-1": 2.98}, "formation_energy_with_fermi_level_in_mid_gap_eV": 1.98, "growth_for_these_energies": {"favours_the_defect": "most", "chemical_potentials_from_elements_at_0_K_eV": {"H": -0.71}, "in_equilibrium_with": ["H₂ gas at 1000 K and 1 bar"]}, "capture_of_a_carrier": {"charge_before": 0, "captures": "electron", "zero_phonon_line_eV": 0.85, "relaxation_energy_eV": 0.25, "mean_phonon_energy_meV": 103, "huang_rhys_factor": null, "classical_barrier_to_nonradiative_capture_eV": 0.37, "emission_peak_if_radiative_eV": 0.6, "emission_width_at_300_K_eV": 0.39}}, "structure": {"cell": {"a": 5.613, "c": 11.295}, "sites": [["Be", "4a", 0, 0, 0], ["Sn", "4b", 0, 0, 0.5], ["As", "8d", 0.1974, 0.25, 0.125]], "relaxed_in": "r²SCAN", "starting_structure": "a calculated one from the Materials Project"}, "ground_state": {"method": "r²SCAN", "program": "our DFT code", "energy_above_hull_meV_per_atom": 0, "magnetic_order": "none"}, "notes_on_the_results": {"notes": ["Aligned by the mean electrostatic potential, HSE06's valence-band top lies 0.19 eV below r²SCAN's, and its conduction-band bottom 0.16 eV above r²SCAN's, whose gap is 0.98 eV with the supercell's settings. These values leave out spin–orbit coupling, which narrows the ground state's gap by 0.11 eV. Unless it is said below, a deep level stays put while those edges move, so its depth changes by that edge's shift.", "The level (+1/−1) takes more than one electron at once (negative U), and there the charge 0 lies 0.35 eV higher.", "At a charge of +1, it has 1 As at 1.55 Å and 1 Be at 1.67 Å. At a charge of −1, it has 1 As at 1.56 Å.", "At a charge of 0 the defect can capture an electron from the conduction-band bottom, which frees 0.85 eV. The atoms then move, by 3.0 amu^½ Å in mass-weighted distance, and give 0.25 eV to phonons, so the emission peaks at 0.60 eV. Of that relaxation, 0.04 eV is the correction for the cell's size, mostly for the ions' polarisation beyond it. The motion and its forces are only those within the cell. By the forces that set off that motion, the phonons' mean energy is 103 meV, and so the Huang–Rhys factor is 2.4. That makes the band 0.38 eV wide at half its height in the cold, and 0.39 eV at 300 K. The two states' parabolas cross 0.37 eV up, which is the classical barrier to capture without light. Any error in HSE06's gap passes into these energies. This capture is at the level (0/−1), 0.48 eV above the valence-band top and 0.85 eV below the conduction-band bottom. That isn't among the levels above, since the state at a charge of 0 misses being stable by 0.35 eV where it comes nearest. In that state, with one unpaired electron and 37% of the atoms' spin on one Sn, it has 1 As at 1.53 Å. Stiff modes rule the phonons' mean energy, and far softer ones the atoms' motion, so that Huang–Rhys factor can't be trusted. In our tests in GaN, this method's emission peaks were 0.15 to 0.9 eV too low.", "The remaining notes are on the crystal's structure and ground state.", "At its size, the gap in r²SCAN is typically 20 to 40% too narrow, by our tests, and can be under half the real one."]}, "run_times": {"this_property": ["Our DFT code, r²SCAN single point (8 atoms, 75 k-points): 9 s on 4 vCPUs (Intel Xeon Platinum 8375C).", "Our DFT code, HSE06 single point with band energies, 2 runs (8 atoms, 75 k-points, bands at 1 k-point): 29 s each on 16 vCPUs.", "Our DFT code, r²SCAN single point with band energies (8 atoms, 5×5×5 k-mesh, bands at 4 k-points): 6 s on 4 vCPUs (AMD EPYC).", "Our DFT code, r²SCAN DFPT Γ-point phonons, permittivity and Born charges with their ground state (8 atoms, 147 k-points, 8×8×8 k-mesh for the density and further k-points of its own for the field's response): 5.8 min on 4 vCPUs (Intel Xeon Platinum 8375C).", "pydefect, finite-size charge corrections, 12 runs: 2 to 3 s each on 4 vCPUs (AMD EPYC), summing to 28 s.", "Its runs, timed or not, include those on the perfect crystal, and any on an element, but not those behind its hull of competing phases."]}}